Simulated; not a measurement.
{"formula": "YCuP2", "space_group": "P4/nmm", "property": "Seebeck coefficient against doping and temperature", "of": {"carriers": "holes"}, "method": {"name": "Boltzmann equation at a constant relaxation time, on r²SCAN's bands with spin–orbit coupling", "program": "The DFT code and BoltzTraP2 26.3.1", "known_error": "In our tests on six undoped semimetals at 300 K, it had the wrong sign in four, and missed the measured coefficients by 9 to 177 μV/K. In later tests with the DFT code on ScAs and WSi₂, whose bands overlap by over 1 eV, it had the right signs, and missed their small coefficients by up to 7 μV/K. Our only test on a doped crystal whose bands overlap by over 0.1 eV in r²SCAN was Cu₃SbSe₄, which is really a semiconductor, and there it missed measured coefficients by up to 340 μV/K."}, "notes": ["Each mass is that of one parabolic band with as many holes and the same conductivity or Seebeck coefficient. Those are of the holes alone, and count the undoped crystal's own among them.", "While one sign of carrier conducts, the coefficient depends on how the relaxation time changes with energy, and not on its length. The second set of values has scattering in proportion to the density of states, which in doped crystals missed measurements by more, nearly always falling short, and sometimes had the wrong sign. Among undoped semimetals it had the measured sign in CoSi, NbP, NbAs, TaAs and ScAs, but on r²SCAN's bands not in Fe₂VAl.", "Doping only moves the Fermi level in the static crystal's bands, which is crude at 10²¹ per cm³. Phonon drag and polarons are left out, and whether the crystal can be so doped or so heated isn't calculated.", "The remaining notes are on the crystal's structure and ground state.", "A real form can lie above another if it is made at high pressure or temperature. DFT can also misrank two forms, as r²SCAN puts rutile above anatase, and hcp Co above bcc."], "caution": "Some of these results are doubtful; see the notes after them.", "structure": {"origin_choice": 2, "cell": {"a": 3.716, "c": 9.772}, "sites": [["Y", "2c", 0.25, 0.25, 0.2688], ["Cu", "2a", 0.75, 0.25, 0], ["P", "2b", 0.75, 0.25, 0.5], ["P", "2c", 0.25, 0.25, 0.8478]], "relaxed_in": "r²SCAN", "starting_structure": "a measured one from the Crystallography Open Database"}, "values": {"seebeck_coefficient_microvolt_per_K": null}, "ground_state": {"method": "r²SCAN", "program": "dft", "energy_above_hull_meV_per_atom": 29, "magnetic_order": "none"}, "notes_on_the_results": {"notes": ["The interpolation misses further points by about 17 meV, which is more than our check allows. So the figures are only a guide, and aren't counted as this crystal's values.", "The undoped crystal's own electrons and holes change the coefficient by 10 μV/K or more up to 10²¹ per cm³ at 300 K, up to 10²¹ at 600 K and up to 10²¹ at 900 K, and the second set's often at heavier doping and lower temperature too. Those values, of which some even have their sign reversed, hang on the overlap, and on giving electrons and holes the same relaxation time. r²SCAN can close a real gap.", "The bands have an overlap of 1.12 eV, against an overlap of 0.93 eV without spin–orbit coupling. A narrow gap or an overlap can change much with the method, and these results with it.", "Within 0.3 eV of their top, the valence bands have maxima at Z (one valley). Valleys with a barrier of under 15 meV between them count as one.", "BoltzTraP2 interpolated the bands from 689 k-points that symmetry leaves distinct, and misses further points in and around the overlap by about 17 meV.", "If the real crystal has a gap, even HSE06 may leave it too narrow or closed, since the structure was relaxed without one, which can move the bonds that set it.", "The undoped values hang on the overlap, and the coefficient above all on the assumption that electrons and holes have the same relaxation time.", "The values without an axis are for grains of all orientations side by side. It can conduct under 5% as well along c as it does at best, so the coefficient there is of little use, and a few carriers of the other sign can set it.", "No doping that was calculated gives the coefficient the carriers' own sign, so they have no power factor.", "The remaining notes are on the crystal's structure and ground state.", "The crystal's relaxation began in space group Cmme with 8 atoms in the primitive cell, and ended within 0.03 Å of the higher symmetry of space group P4/nmm.", "Another structure of this formula, one built by analogy in space group Pnma, lies 18 meV per atom below the crystal."]}, "run_times": {"this_property": ["r²SCAN+SOC single point with band energies, 4 runs (8 atoms, 384 k-points): from 14 s (bands at 40 k-points) to 30 s (bands at 264 k-points) on 16 vCPUs (AMD EPYC), summing to 1.7 min.", "BoltzTraP2, band interpolation and Boltzmann transport (8 atoms, 9 bands, 689 irreducible k-points): 20 s on 4 vCPUs (Intel Xeon).", "BoltzTraP2, band interpolation and search for valleys (8 atoms, 9 bands, 689 irreducible k-points): 18 s on 4 vCPUs (Intel Xeon).", "Together these used 29 vCPU-minutes."]}}